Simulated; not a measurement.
{"formula": "Ag9AlS6", "space_group": "P1", "property": "spin–orbit splittings at the band edges", "method": {"name": "r²SCAN with spin–orbit coupling", "program": "dft", "known_error": "In our tests on 11 semiconductors with no atom heavier than tellurium, r²SCAN's split-off energies were typically 5% under the measured ones (in Carrier and Wei, arXiv:cond-mat/0403409), while its gaps are usually too narrow, and its spin splittings have had only one test against measurement (Sakano et al., arXiv:1205.3005)."}, "notes": ["The bands, and so the gap, were made self-consistent with spin–orbit coupling, with no atom moved.", "Coordinates of k are in the reciprocal axes of the conventional cell.", "The remaining notes are on the crystal's structure and ground state.", "r²SCAN puts Cu's and Ag's filled d levels too high, so such a compound's gap is typically 0.6 to 1.1 eV too narrow, and can close."], "caution": "Some of these results are doubtful; see the notes after them.", "structure": {"cell": {"a": 7.706, "b": 7.653, "c": 7.661, "alpha": 59.17, "beta": 59.29, "gamma": 59.47}, "sites": [["Ag", "1a", 0, 0, 0], ["Ag", "1a", 0.0409, 0.5417, 0.2891], ["Ag", "1a", 0.0156, 0.9469, 0.4994], ["Ag", "1a", -0.0397, 0.4622, 0.7285], ["Ag", "1a", 0.2572, 0.1721, 0.0219], ["Ag", "1a", 0.4985, 0.5232, 0.9798], ["Ag", "1a", 0.3839, 0.5429, 0.5473], ["Ag", "1a", 0.6576, 0.8262, 0.9453], ["Ag", "1a", 0.8025, 0.3699, 0.2205], ["Al", "1a", 0.4961, 0.0123, 0.4496], ["S", "1a", 0.1361, 0.144, 0.5786], ["S", "1a", 0.2686, 0.7735, 0.1964], ["S", "1a", 0.601, 0.1223, 0.0885], ["S", "1a", 0.6101, 0.1422, 0.5645], ["S", "1a", 0.6387, 0.6508, 0.5661], ["S", "1a", 1.0465, 0.5757, 0.9243]], "relaxed_in": "r²SCAN", "starting_structure": "a calculated one from the Materials Project"}, "values": {"r²SCAN_gap_without_the_coupling_eV": 0.47, "r²SCAN_gap_with_the_coupling_eV": 0.44, "valence_top_at": "near k = (−0.02, 0.08, 0.02)", "conduction_bottom_at": "Γ", "valence_spin_splitting_meV": 33, "conduction_spin_splitting_meV": 0, "conduction_spin_splitting_coefficient_α_eV_Å": 0.13}, "ground_state": {"method": "r²SCAN", "program": "dft", "energy_above_hull_meV_per_atom": 1, "magnetic_order": "none"}, "notes_on_the_results": {"notes": ["r²SCAN's gap with the coupling, 0.44 eV, is well under HSE06's with spin–orbit coupling, 0.96, which can make the spin splittings many times too large.", "Without the coupling, neither edge is a threefold level that lies clear of the other bands, so no split-off energy is given.", "Spins at the valence edge: the band's two branches lie 33 meV apart. The edge lies 0.091 Å⁻¹ from Γ, where time reversal makes them meet, and 23 meV higher than the band there. The mean of the two branches is higher at the edge too, and without the coupling the edge already lies 0.06 Å⁻¹ from Γ. So it has been moved by something besides the splitting, and no linear coefficient describes it. Close to Γ the band's branches part by 2αk, with α of 0.50 eV Å roughly along [1 −2 1], 0.17 roughly along [2 0 −3], and next to nothing at right angles to both, which doesn't count as the edge's.", "Spins at the conduction edge: the band's two branches lie within 1 meV of each other. Near Γ they part by 2αk, with a linear coefficient α of 0.13 eV Å roughly along [2 −1 −1], 0.08 roughly along [1 −2 3], and next to nothing at right angles to both. The spins mix Rashba's pattern with a radial one. Their component along any one axis makes up at most 71% of their squared length, with each direction of k weighted by its splitting squared. Rashba's pattern makes up 59% of the spins' squared length, with the same weights.", "The remaining notes are on the crystal's structure and ground state.", "The crystal's relaxation moved far from the starting structure."]}, "run_times": {"this_property": ["r²SCAN+SOC single point with band energies (16 atoms, 48 k-points, with a search for the band edges over many further k-points): 1.7 min on 16 vCPUs (AMD EPYC)."]}}